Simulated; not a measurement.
{"series": "Gases splitting across Si–N in amorphous Si₃N₄", "what_changes": "the gas", "about": "These values are gathered from the members' own records, and the series may have further members that aren't given here. A pair of members is compared in the methods that have both. The methods disagree on it if two put it in opposite orders, each by more than any stated margin, and it's otherwise too close to tell if one is within that margin. Signs are counted likewise. A percentage is null where the mean size is within the margin. Agreement between methods doesn't show that they're right.", "quantities": [{"quantity": "the lowest top over the free gas, in eV", "methods_and_checks": ["Plane-wave PAW DFT in VASP 6.6.1, at Γ, in periodic amorphous cells with no surface, which a learned potential quenched or annealed and DFT relaxed. The learned potential PET-MAD searched the bonds, and r²SCAN+rVV10 repeated a few. The other methods are single points at its structures. A molecule H–Y splits across a bond M–X, to give M–Y and X–H. It reacts, with no second one to help it, and energies have no zero-point term. A top is a path's highest saddle, and its barrier counts from the lowest minimum found before it, inside the film. A lowest value is among the few bonds that DFT repeated, and a typical one is a mean over about three near the potential's median. Energies over the free gas include the strain of making room in a cell of fixed volume, which a surface would spare, and which can outweigh the bonds' own energies in a dense film or for a large molecule. At a metal, Y usually ends among several cations, of which M is only one and needn't be the nearest, so a film's different bonds can give much the same products. In a silicate X may have no second Si, so that the reaction there cuts no bridge between two Si. These reactions missed our thin check against measurements: the lowest energies of reaction were about 1.1 eV (530%) too low, the measured ones lay between our lowest and typical ones, and one of three orders was wrong. In small molecules all four functionals put such tops about 0.2 eV (15%) under CCSD(T)'s, so their agreement doesn't bound the error. A typical value is also unsure by about 0.2 eV (11 to 27%), from the choice of bonds. In films with a metal, a harder search moved values by up to 0.4 eV (about half their size), and a large molecule's typical ones by far more."], "members": [{"member": "H₂", "r²SCAN+rVV10": 1.5, "r²SCAN": 1.61, "rev-vdW-DF2": 1.58, "PBE0-D3(BJ)": 1.36}, {"member": "NH₃", "note": "M and X stay bonded.", "r²SCAN+rVV10": 0.58, "r²SCAN": 0.93, "rev-vdW-DF2": 0.63, "PBE0-D3(BJ)": 0.41}, {"member": "HF", "note": "Of the 7 bonds studied, the molecule splits at another bond first at 5. By the potential, the molecule splits at another bond first at 12 of 24 random bonds, so it may have easier ways to react. M and X stay bonded.", "r²SCAN+rVV10": -0.34, "r²SCAN": -0.13, "rev-vdW-DF2": -0.23, "PBE0-D3(BJ)": -0.21}, {"member": "H₂S", "note": "Of the 7 bonds studied, the molecule splits at another bond first at 3.", "r²SCAN+rVV10": 3.3, "r²SCAN": 3.72, "rev-vdW-DF2": 3.32, "PBE0-D3(BJ)": 2.84}, {"member": "HCl", "note": "Of the 7 bonds studied, the molecule splits at another bond first at 5 and falls apart with no barrier once it's put there at 2. The lowest start with no barrier lies about 1.3 eV over the free gas, in r²SCAN+rVV10."}], "agreement": {"margin": 0.1, "all methods": {"on_each_member's_sign": {"agree": 4, "disagree": 0}, "on_each_pair's_order": {"agree": 6, "disagree": 0}}, "r²SCAN against r²SCAN+rVV10": {"on_each_member's_sign": {"agree": 4, "disagree": 0}, "on_each_pair's_order": {"agree": 6, "disagree": 0}, "mean_difference": 0.273, "mean_absolute_difference_as_percent_of_the_mean_size": 19.1, "mean_absolute_difference_in_changes_between_members_as_percent_of_their_mean_size": 9.0}, "rev-vdW-DF2 against r²SCAN+rVV10": {"on_each_member's_sign": {"agree": 4, "disagree": 0}, "on_each_pair's_order": {"agree": 6, "disagree": 0}, "mean_difference": 0.065, "mean_absolute_difference_as_percent_of_the_mean_size": 4.5, "mean_absolute_difference_in_changes_between_members_as_percent_of_their_mean_size": 2.5}, "PBE0-D3(BJ) against r²SCAN+rVV10": {"on_each_member's_sign": {"agree": 4, "disagree": 0}, "on_each_pair's_order": {"agree": 6, "disagree": 0}, "mean_difference": -0.16, "mean_absolute_difference_as_percent_of_the_mean_size": 15.7, "mean_absolute_difference_in_changes_between_members_as_percent_of_their_mean_size": 15.2}}}, {"quantity": "the barrier at the bond with the lowest top, in eV", "methods_and_checks": ["Plane-wave PAW DFT in VASP 6.6.1, at Γ, in periodic amorphous cells with no surface, which a learned potential quenched or annealed and DFT relaxed. The learned potential PET-MAD searched the bonds, and r²SCAN+rVV10 repeated a few. The other methods are single points at its structures. A molecule H–Y splits across a bond M–X, to give M–Y and X–H. It reacts, with no second one to help it, and energies have no zero-point term. A top is a path's highest saddle, and its barrier counts from the lowest minimum found before it, inside the film. A lowest value is among the few bonds that DFT repeated, and a typical one is a mean over about three near the potential's median. Energies over the free gas include the strain of making room in a cell of fixed volume, which a surface would spare, and which can outweigh the bonds' own energies in a dense film or for a large molecule. At a metal, Y usually ends among several cations, of which M is only one and needn't be the nearest, so a film's different bonds can give much the same products. In a silicate X may have no second Si, so that the reaction there cuts no bridge between two Si. These reactions missed our thin check against measurements: the lowest energies of reaction were about 1.1 eV (530%) too low, the measured ones lay between our lowest and typical ones, and one of three orders was wrong. In small molecules all four functionals put such tops about 0.2 eV (15%) under CCSD(T)'s, so their agreement doesn't bound the error. A typical value is also unsure by about 0.2 eV (11 to 27%), from the choice of bonds. In films with a metal, a harder search moved values by up to 0.4 eV (about half their size), and a large molecule's typical ones by far more."], "members": [{"member": "H₂", "r²SCAN+rVV10": 0.65, "r²SCAN": 0.64, "rev-vdW-DF2": 0.69, "PBE0-D3(BJ)": 0.67}, {"member": "NH₃", "note": "M and X stay bonded.", "r²SCAN+rVV10": 1.33, "r²SCAN": 1.32, "rev-vdW-DF2": 1.3, "PBE0-D3(BJ)": 1.32}, {"member": "HF", "note": "Of the 7 bonds studied, the molecule splits at another bond first at 5. By the potential, the molecule splits at another bond first at 12 of 24 random bonds, so it may have easier ways to react. M and X stay bonded.", "r²SCAN+rVV10": 0.3, "r²SCAN": 0.3, "rev-vdW-DF2": 0.28, "PBE0-D3(BJ)": 0.31}, {"member": "H₂S", "note": "Of the 7 bonds studied, the molecule splits at another bond first at 3. It counts from a minimum at which the reaction has already begun.", "r²SCAN+rVV10": 0.42, "r²SCAN": 0.41, "rev-vdW-DF2": 0.43, "PBE0-D3(BJ)": 0.44}, {"member": "HCl", "note": "Of the 7 bonds studied, the molecule splits at another bond first at 5 and falls apart with no barrier once it's put there at 2."}], "agreement": {"margin": 0.1, "all methods": {"on_each_member's_sign": {"agree": 4, "disagree": 0}, "on_each_pair's_order": {"agree": 6, "disagree": 0}}, "r²SCAN against r²SCAN+rVV10": {"on_each_member's_sign": {"agree": 4, "disagree": 0}, "on_each_pair's_order": {"agree": 6, "disagree": 0}, "mean_difference": -0.0075, "mean_absolute_difference_as_percent_of_the_mean_size": 1.1, "mean_absolute_difference_in_changes_between_members_as_percent_of_their_mean_size": 0.9}, "rev-vdW-DF2 against r²SCAN+rVV10": {"on_each_member's_sign": {"agree": 4, "disagree": 0}, "on_each_pair's_order": {"agree": 6, "disagree": 0}, "mean_difference": 0.0, "mean_absolute_difference_as_percent_of_the_mean_size": 3.7, "mean_absolute_difference_in_changes_between_members_as_percent_of_their_mean_size": 7.2}, "PBE0-D3(BJ) against r²SCAN+rVV10": {"on_each_member's_sign": {"agree": 4, "disagree": 0}, "on_each_pair's_order": {"agree": 6, "disagree": 0}, "mean_difference": 0.01, "mean_absolute_difference_as_percent_of_the_mean_size": 2.2, "mean_absolute_difference_in_changes_between_members_as_percent_of_their_mean_size": 3.0}}}, {"quantity": "the lowest energy of reaction, in eV", "methods_and_checks": ["Plane-wave PAW DFT in VASP 6.6.1, at Γ, in periodic amorphous cells with no surface, which a learned potential quenched or annealed and DFT relaxed. The learned potential PET-MAD searched the bonds, and r²SCAN+rVV10 repeated a few. The other methods are single points at its structures. A molecule H–Y splits across a bond M–X, to give M–Y and X–H. It reacts, with no second one to help it, and energies have no zero-point term. A top is a path's highest saddle, and its barrier counts from the lowest minimum found before it, inside the film. A lowest value is among the few bonds that DFT repeated, and a typical one is a mean over about three near the potential's median. Energies over the free gas include the strain of making room in a cell of fixed volume, which a surface would spare, and which can outweigh the bonds' own energies in a dense film or for a large molecule. At a metal, Y usually ends among several cations, of which M is only one and needn't be the nearest, so a film's different bonds can give much the same products. In a silicate X may have no second Si, so that the reaction there cuts no bridge between two Si. These reactions missed our thin check against measurements: the lowest energies of reaction were about 1.1 eV (530%) too low, the measured ones lay between our lowest and typical ones, and one of three orders was wrong. In small molecules all four functionals put such tops about 0.2 eV (15%) under CCSD(T)'s, so their agreement doesn't bound the error. A typical value is also unsure by about 0.2 eV (11 to 27%), from the choice of bonds. In films with a metal, a harder search moved values by up to 0.4 eV (about half their size), and a large molecule's typical ones by far more."], "members": [{"member": "H₂", "note": "M and X stay bonded.", "r²SCAN+rVV10": -0.38, "r²SCAN": -0.26, "rev-vdW-DF2": -0.24, "PBE0-D3(BJ)": -0.55}, {"member": "NH₃", "note": "M and X stay bonded.", "r²SCAN+rVV10": -0.29, "r²SCAN": 0.05, "rev-vdW-DF2": -0.18, "PBE0-D3(BJ)": -0.48}, {"member": "HF", "note": "M and X stay bonded.", "r²SCAN+rVV10": -2.05, "r²SCAN": -1.86, "rev-vdW-DF2": -1.76, "PBE0-D3(BJ)": -1.94}, {"member": "H₂S", "note": "M and X stay bonded.", "r²SCAN+rVV10": 0.36, "r²SCAN": 0.82, "rev-vdW-DF2": 0.38, "PBE0-D3(BJ)": -0.11}, {"member": "HCl", "note": "M and X stay bonded.", "r²SCAN+rVV10": -0.13, "r²SCAN": 0.27, "rev-vdW-DF2": -0.08, "PBE0-D3(BJ)": -0.36}], "agreement": {"margin": 0.1, "all methods": {"on_each_member's_sign": {"agree": 2, "disagree": 2, "too_close_to_tell": 1}, "on_each_pair's_order": {"agree": 8, "disagree": 0, "too_close_to_tell": 2}}, "r²SCAN against r²SCAN+rVV10": {"on_each_member's_sign": {"agree": 3, "disagree": 1, "too_close_to_tell": 1}, "on_each_pair's_order": {"agree": 9, "disagree": 0, "too_close_to_tell": 1}, "mean_difference": 0.302, "mean_absolute_difference_as_percent_of_the_mean_size": 47.0, "mean_absolute_difference_in_changes_between_members_as_percent_of_their_mean_size": 17.6}, "rev-vdW-DF2 against r²SCAN+rVV10": {"on_each_member's_sign": {"agree": 4, "disagree": 0, "too_close_to_tell": 1}, "on_each_pair's_order": {"agree": 8, "disagree": 0, "too_close_to_tell": 2}, "mean_difference": 0.122, "mean_absolute_difference_as_percent_of_the_mean_size": 19.0, "mean_absolute_difference_in_changes_between_members_as_percent_of_their_mean_size": 12.4}, "PBE0-D3(BJ) against r²SCAN+rVV10": {"on_each_member's_sign": {"agree": 4, "disagree": 1}, "on_each_pair's_order": {"agree": 9, "disagree": 0, "too_close_to_tell": 1}, "mean_difference": -0.19, "mean_absolute_difference_as_percent_of_the_mean_size": 36.4, "mean_absolute_difference_in_changes_between_members_as_percent_of_their_mean_size": 24.1}}}, {"quantity": "a typical top over the free gas, in eV", "methods_and_checks": ["Plane-wave PAW DFT in VASP 6.6.1, at Γ, in periodic amorphous cells with no surface, which a learned potential quenched or annealed and DFT relaxed. The learned potential PET-MAD searched the bonds, and r²SCAN+rVV10 repeated a few. The other methods are single points at its structures. A molecule H–Y splits across a bond M–X, to give M–Y and X–H. It reacts, with no second one to help it, and energies have no zero-point term. A top is a path's highest saddle, and its barrier counts from the lowest minimum found before it, inside the film. A lowest value is among the few bonds that DFT repeated, and a typical one is a mean over about three near the potential's median. Energies over the free gas include the strain of making room in a cell of fixed volume, which a surface would spare, and which can outweigh the bonds' own energies in a dense film or for a large molecule. At a metal, Y usually ends among several cations, of which M is only one and needn't be the nearest, so a film's different bonds can give much the same products. In a silicate X may have no second Si, so that the reaction there cuts no bridge between two Si. These reactions missed our thin check against measurements: the lowest energies of reaction were about 1.1 eV (530%) too low, the measured ones lay between our lowest and typical ones, and one of three orders was wrong. In small molecules all four functionals put such tops about 0.2 eV (15%) under CCSD(T)'s, so their agreement doesn't bound the error. A typical value is also unsure by about 0.2 eV (11 to 27%), from the choice of bonds. In films with a metal, a harder search moved values by up to 0.4 eV (about half their size), and a large molecule's typical ones by far more."], "members": [{"member": "H₂", "note": "It's over 3 bonds. The potential found a path of this reaction's own at only 15 of 24 random bonds. M and X stay bonded at 3 of them.", "r²SCAN+rVV10": 2.34, "r²SCAN": 2.46, "rev-vdW-DF2": 2.33, "PBE0-D3(BJ)": 2.17}, {"member": "NH₃", "note": "It's over 3 bonds. The potential found a path of this reaction's own at only 13 of 24 random bonds. M and X stay bonded at 2 of them. A doubt at one of them: The path's own end is only 0.13 eV under its top, so the way on to the products' lowest form may pass higher. A doubt at one of them: The path's stretches weren't all joined by saddles' own descents, so it may have a further hump. A doubt at one of them: The path's own end is only 0.16 eV under its top, so the way on to the products' lowest form may pass higher.", "r²SCAN+rVV10": 2.69, "r²SCAN": 3.01, "rev-vdW-DF2": 2.72, "PBE0-D3(BJ)": 2.4}, {"member": "HF", "note": "Of the 3 typical bonds studied, the molecule splits at another bond first at 3."}, {"member": "H₂S", "note": "It's over 3 bonds. The potential found a path of this reaction's own at only 6 of 24 random bonds. M and X stay bonded at 2 of them. A doubt at one of them: The path's stretches weren't all joined by saddles' own descents, so it may have a further hump.", "r²SCAN+rVV10": 4.72, "r²SCAN": 5.16, "rev-vdW-DF2": 4.58, "PBE0-D3(BJ)": 4.16}, {"member": "HCl", "note": "Of the 3 typical bonds studied, the molecule splits at another bond first at 3."}], "agreement": {"margin": 0.1, "all methods": {"on_each_member's_sign": {"agree": 3, "disagree": 0}, "on_each_pair's_order": {"agree": 3, "disagree": 0}}, "r²SCAN against r²SCAN+rVV10": {"on_each_member's_sign": {"agree": 3, "disagree": 0}, "on_each_pair's_order": {"agree": 3, "disagree": 0}, "mean_difference": 0.293, "mean_absolute_difference_as_percent_of_the_mean_size": 9.0, "mean_absolute_difference_in_changes_between_members_as_percent_of_their_mean_size": 13.4}, "rev-vdW-DF2 against r²SCAN+rVV10": {"on_each_member's_sign": {"agree": 3, "disagree": 0}, "on_each_pair's_order": {"agree": 3, "disagree": 0}, "mean_difference": -0.04, "mean_absolute_difference_as_percent_of_the_mean_size": 1.8, "mean_absolute_difference_in_changes_between_members_as_percent_of_their_mean_size": 7.1}, "PBE0-D3(BJ) against r²SCAN+rVV10": {"on_each_member's_sign": {"agree": 3, "disagree": 0}, "on_each_pair's_order": {"agree": 3, "disagree": 0}, "mean_difference": -0.34, "mean_absolute_difference_as_percent_of_the_mean_size": 10.5, "mean_absolute_difference_in_changes_between_members_as_percent_of_their_mean_size": 16.4}}}, {"quantity": "a typical barrier, in eV", "methods_and_checks": ["Plane-wave PAW DFT in VASP 6.6.1, at Γ, in periodic amorphous cells with no surface, which a learned potential quenched or annealed and DFT relaxed. The learned potential PET-MAD searched the bonds, and r²SCAN+rVV10 repeated a few. The other methods are single points at its structures. A molecule H–Y splits across a bond M–X, to give M–Y and X–H. It reacts, with no second one to help it, and energies have no zero-point term. A top is a path's highest saddle, and its barrier counts from the lowest minimum found before it, inside the film. A lowest value is among the few bonds that DFT repeated, and a typical one is a mean over about three near the potential's median. Energies over the free gas include the strain of making room in a cell of fixed volume, which a surface would spare, and which can outweigh the bonds' own energies in a dense film or for a large molecule. At a metal, Y usually ends among several cations, of which M is only one and needn't be the nearest, so a film's different bonds can give much the same products. In a silicate X may have no second Si, so that the reaction there cuts no bridge between two Si. These reactions missed our thin check against measurements: the lowest energies of reaction were about 1.1 eV (530%) too low, the measured ones lay between our lowest and typical ones, and one of three orders was wrong. In small molecules all four functionals put such tops about 0.2 eV (15%) under CCSD(T)'s, so their agreement doesn't bound the error. A typical value is also unsure by about 0.2 eV (11 to 27%), from the choice of bonds. In films with a metal, a harder search moved values by up to 0.4 eV (about half their size), and a large molecule's typical ones by far more."], "members": [{"member": "H₂", "note": "It's over 3 bonds. The potential found a path of this reaction's own at only 15 of 24 random bonds. M and X stay bonded at 3 of them.", "r²SCAN+rVV10": 1.37, "r²SCAN": 1.37, "rev-vdW-DF2": 1.35, "PBE0-D3(BJ)": 1.37}, {"member": "NH₃", "note": "It's over 3 bonds. The potential found a path of this reaction's own at only 13 of 24 random bonds. At 1 of them it counts from a minimum at which the reaction has already begun. M and X stay bonded at 2 of them. A doubt at one of them: The path's own end is only 0.13 eV under its top, so the way on to the products' lowest form may pass higher. A doubt at one of them: The path's stretches weren't all joined by saddles' own descents, so it may have a further hump. A doubt at one of them: The path's own end is only 0.16 eV under its top, so the way on to the products' lowest form may pass higher.", "r²SCAN+rVV10": 1.1, "r²SCAN": 1.1, "rev-vdW-DF2": 1.03, "PBE0-D3(BJ)": 1.1}, {"member": "HF", "note": "Of the 3 typical bonds studied, the molecule splits at another bond first at 3."}, {"member": "H₂S", "note": "It's over 3 bonds. The potential found a path of this reaction's own at only 6 of 24 random bonds. M and X stay bonded at 2 of them. A doubt at one of them: The path's stretches weren't all joined by saddles' own descents, so it may have a further hump.", "r²SCAN+rVV10": 1.02, "r²SCAN": 1.01, "rev-vdW-DF2": 1.07, "PBE0-D3(BJ)": 1.02}, {"member": "HCl", "note": "Of the 3 typical bonds studied, the molecule splits at another bond first at 3."}], "agreement": {"margin": 0.1, "all methods": {"on_each_member's_sign": {"agree": 3, "disagree": 0}, "on_each_pair's_order": {"agree": 2, "disagree": 0, "too_close_to_tell": 1}}, "r²SCAN against r²SCAN+rVV10": {"on_each_member's_sign": {"agree": 3, "disagree": 0}, "on_each_pair's_order": {"agree": 2, "disagree": 0, "too_close_to_tell": 1}, "mean_difference": -0.00333, "mean_absolute_difference_as_percent_of_the_mean_size": 0.3, "mean_absolute_difference_in_changes_between_members_as_percent_of_their_mean_size": 2.9}, "rev-vdW-DF2 against r²SCAN+rVV10": {"on_each_member's_sign": {"agree": 3, "disagree": 0}, "on_each_pair's_order": {"agree": 2, "disagree": 0, "too_close_to_tell": 1}, "mean_difference": -0.0133, "mean_absolute_difference_as_percent_of_the_mean_size": 4.0, "mean_absolute_difference_in_changes_between_members_as_percent_of_their_mean_size": 34.3}, "PBE0-D3(BJ) against r²SCAN+rVV10": {"on_each_member's_sign": {"agree": 3, "disagree": 0}, "on_each_pair's_order": {"agree": 2, "disagree": 0, "too_close_to_tell": 1}, "mean_difference": 0.0, "mean_absolute_difference_as_percent_of_the_mean_size": 0.0, "mean_absolute_difference_in_changes_between_members_as_percent_of_their_mean_size": 0.0}}}, {"quantity": "a typical energy of reaction, in eV", "methods_and_checks": ["Plane-wave PAW DFT in VASP 6.6.1, at Γ, in periodic amorphous cells with no surface, which a learned potential quenched or annealed and DFT relaxed. The learned potential PET-MAD searched the bonds, and r²SCAN+rVV10 repeated a few. The other methods are single points at its structures. A molecule H–Y splits across a bond M–X, to give M–Y and X–H. It reacts, with no second one to help it, and energies have no zero-point term. A top is a path's highest saddle, and its barrier counts from the lowest minimum found before it, inside the film. A lowest value is among the few bonds that DFT repeated, and a typical one is a mean over about three near the potential's median. Energies over the free gas include the strain of making room in a cell of fixed volume, which a surface would spare, and which can outweigh the bonds' own energies in a dense film or for a large molecule. At a metal, Y usually ends among several cations, of which M is only one and needn't be the nearest, so a film's different bonds can give much the same products. In a silicate X may have no second Si, so that the reaction there cuts no bridge between two Si. These reactions missed our thin check against measurements: the lowest energies of reaction were about 1.1 eV (530%) too low, the measured ones lay between our lowest and typical ones, and one of three orders was wrong. In small molecules all four functionals put such tops about 0.2 eV (15%) under CCSD(T)'s, so their agreement doesn't bound the error. A typical value is also unsure by about 0.2 eV (11 to 27%), from the choice of bonds. In films with a metal, a harder search moved values by up to 0.4 eV (about half their size), and a large molecule's typical ones by far more."], "members": [{"member": "H₂", "note": "It's over 3 bonds. The potential found a path of this reaction's own at only 15 of 24 random bonds. M and X stay bonded at 3 of them.", "r²SCAN+rVV10": 1.25, "r²SCAN": 1.37, "rev-vdW-DF2": 1.25, "PBE0-D3(BJ)": 1.03}, {"member": "NH₃", "note": "It's over 3 bonds. The potential found a path of this reaction's own at only 13 of 24 random bonds. M and X stay bonded at 2 of them.", "r²SCAN+rVV10": 1.83, "r²SCAN": 2.15, "rev-vdW-DF2": 1.88, "PBE0-D3(BJ)": 1.51}, {"member": "HF", "note": "It's over 3 bonds. The potential found a path of this reaction's own at only 4 of 24 random bonds. M and X stay bonded at 3 of them.", "r²SCAN+rVV10": 0.01, "r²SCAN": 0.22, "rev-vdW-DF2": 0.17, "PBE0-D3(BJ)": 0.09}, {"member": "H₂S", "note": "It's over 3 bonds. The potential found a path of this reaction's own at only 6 of 24 random bonds. M and X stay bonded at 2 of them.", "r²SCAN": 3.41, "rev-vdW-DF2": 2.93, "PBE0-D3(BJ)": 2.37}, {"member": "HCl", "note": "It's over 3 bonds. The potential found a path of this reaction's own at only 8 of 24 random bonds. M and X stay bonded at 2 of them.", "r²SCAN+rVV10": 2.14, "r²SCAN": 2.5, "rev-vdW-DF2": 2.17, "PBE0-D3(BJ)": 1.72}]}]}